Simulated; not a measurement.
{"formula": "YZr2In", "space_group": "Cmcm", "property": "relaxed structure and formation energy", "method": {"name": "r²SCAN", "program": "dft", "known_error": "On alloys and other crystals with few anions or none in our tests, it missed measured formation enthalpies by 0.05 eV per atom and volumes by 1.5% on average. Its competing phases and elements may have used any of our builds. Put on one zero, their energies agreed within 0.13 meV per atom in nine of ten, but about one magnetic run in fifty ended in another state."}, "notes": ["The hull is built from a list of measured and predicted phases of these elements, in the same method. Most of those were relaxed by a learned potential and then loosely by DFT, which in a few left the potential's cell as it was.", "In our tests the cohesive energies of 22 transition metals missed by 0.4 eV per atom on average, and a compound carries its elements' errors in proportion.", "The states at the Fermi level are averaged over about 0.1 eV.", "A label such as Zr1 counts that element's sites, in the structure's order.", "The formation energy is relative to hcp Y (ferromagnetic in r²SCAN, unlike the real metal; the moments lower that metal by about 40 meV per Y atom), ω-Zr (lower in r²SCAN than its usual form) and tetragonal In.", "Our list of phases has no other structure of this formula, so none was compared."], "structure": {"cell": {"a": 4.182, "b": 21.706, "c": 4.584}, "sites": [["Y", "4c", 0, 0.1923, 0.25], ["Zr", "4c", 0, 0.5518, 0.25], ["Zr", "4c", 0, 0.9478, 0.25], ["In", "4c", 0, 0.3409, 0.25]], "relaxed_in": "r²SCAN", "before_relaxation": {"source": "a calculated one from the Alexandria database", "space_group": "Cmcm", "cell": {"a": 4.163, "b": 21.693, "c": 4.597}, "sites": [["Y", "4c", 0, 0.1927, 0.25], ["Zr", "4c", 0, 0.5524, 0.25], ["Zr", "4c", 0, 0.9476, 0.25], ["In", "4c", 0, 0.3408, 0.25]]}}, "values": {"formation_energy_eV_per_atom": -0.304, "energy_above_hull_meV_per_atom": 41, "cohesive_energy_eV_per_atom": 4.78, "band_gap_eV": 0.0, "states_at_fermi_level_per_eV_per_atom": 0.75, "unenhanced_sommerfeld_coefficient_mJ_per_K2_per_mol_of_atoms": 1.76, "density_g_per_cm3": 6.16, "volume_Å3_per_atom": 26.01, "magnetic_order": "none", "dimensions_of_bonding": 3, "is_polar": false, "nearest_neighbours_Å": {"Zr–Zr": 3.08, "Zr–In": 3.12, "Y–In": 3.19}, "neighbours": {"Y": "5 In (4 at 3.19 and 1 at 3.23 Å), 4 Zr (2 at 3.70 and 2 at 3.81 Å) and 4 Y at 3.99 Å", "Zr1": "8 Zr (2 at 3.08, 4 at 3.10 and 2 at 3.21 Å), 2 In at 3.27 Å and 2 Y at 3.70 Å", "Zr2": "8 Zr (2 at 3.08, 4 at 3.10 and 2 at 3.22 Å), 2 In at 3.12 Å and 2 Y at 3.81 Å", "In": "4 Zr (2 at 3.12 and 2 at 3.27 Å) and 5 Y (4 at 3.19 and 1 at 3.23 Å)"}, "lowest_mixture_of_other_formulas": [{"formula": "Y3In2", "space_group": "I4/mcm", "share_of_atoms": 0.417, "formation_energy_eV_per_atom": -0.592, "structure_is_by_analogy": true}, {"formula": "Zr3In", "space_group": "Pm-3m", "share_of_atoms": 0.333, "formation_energy_eV_per_atom": -0.298, "structure_is_from": "the Materials Project"}, {"formula": "Zr", "share_of_atoms": 0.25}], "energy_above_that_mixture_meV_per_atom": 41}, "notes_on_the_results": {"notes": ["DFT reaches this structure both by itself and after a learned potential has taken the relaxation's first steps. No distortion of lower symmetry was looked for, except any that an order of spins or orbitals brings, so the crystal may be unstable against one.", "No lower state came from starting with parallel or opposed spins."]}, "run_times": {"relaxation_and_ground_state": ["The learned potential PET-MAD, first guess at the structure, which DFT may not use (8 atoms): 11 s on 4 vCPUs (AMD EPYC).", "r²SCAN single point, 10 runs (8 atoms): from 10 s (160 k-points, light settings) to 33 s (160 k-points, spin-polarised, light settings) on 4 vCPUs (AMD EPYC), summing to 3.4 min.", "r²SCAN single point, 2 runs (16 atoms, 80 k-points, spin-polarised, light settings): 17 to 20 s each on 16 vCPUs (AMD EPYC).", "r²SCAN relaxation, 2 runs (8 atoms): 5 s (216 k-points, 2 steps) and 18 s (243 k-points, 9 steps) on 16 vCPUs (AMD EPYC).", "r²SCAN relaxation (8 atoms, 80 k-points, 5 steps): 20 s on 4 vCPUs (AMD EPYC).", "r²SCAN single point with band energies (8 atoms, 280 k-points, bands at 227 k-points): 11 s on 16 vCPUs (AMD EPYC).", "Together these used 34 vCPU-minutes."]}}